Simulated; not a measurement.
{"formula": "Sr2SiO3Cl2", "space_group": "I4/m", "property": "large polarons", "method": {"name": "r²SCAN, by Fröhlich's model and Feynman's solution of it, from the band masses, the Born charges and the vibrations at Γ", "program": "dft", "known_error": "In our tests on six simple semiconductors and halides, the electrons' coupling lay within 20% of the value that follows from measurements in five (listed by Devreese, arXiv:cond-mat/0004497) and was half of it in CuCl (whose measured phonon we took from memory), and holes, edges of d or f bands and compounds of Pb, Bi or Po weren't tested."}, "notes": ["Masses are in electron masses, at the polar phonons' energy from each band edge, and α is the Fröhlich coupling. The model leaves out short-range forces, which can trap a carrier whatever its α.", "Here k is in the reciprocal vectors of the cell that is given.", "The remaining notes are on the crystal's structure and ground state.", "The gap in r²SCAN is typically 20 to 30% too narrow, by our tests."], "caution": "Some of these results are doubtful; see the notes after them.", "values": {"electron_frohlich_coupling": 3.18, "electron_polaron_binding_meV": 128, "electron_polaron_mass_m_e": 0.93, "hole_frohlich_coupling": null, "hole_polaron_binding_meV": null, "hole_polaron_mass_m_e": null, "mean_longitudinal_polar_phonon_meV": 39}, "structure": {"cell": {"a": 11.207, "c": 9.528}, "sites": [["Sr", "16i", 0.0823, 0.2512, 0.2304], ["Si", "8h", 0.3179, 0.4044, 0], ["O", "8h", 0.3366, 0.5508, 0], ["O", "16i", 0.1281, 0.7549, 0.3538], ["Cl", "4d", 0, 0.5, 0.25], ["Cl", "4e", 0, 0, 0.2029], ["Cl", "8h", 0.1, 0.7453, 0]], "relaxed_in": "r²SCAN", "starting_structure": "a calculated one from the Materials Project"}, "ground_state": {"method": "r²SCAN", "program": "dft", "energy_above_hull_meV_per_atom": 0, "magnetic_order": "none"}, "notes_on_the_results": {"notes": ["ε∞ is 2.86 and ε₀ is 8.62, and 1/ε∞ − 1/ε₀, as a mean over directions, is 0.234. The longitudinal polar modes that screen most lie between 16 and 127 meV. One mean stands for them only roughly.", "Electrons, at Γ: the conductivity mass is 0.47, and α uses ⟨√m⟩² = 0.47. Summed over the polar modes, α is 3.18, and with a mean phonon of 39 meV the length √(ħ/2mω) is 14.5 Å. The polaron is bound by 128 meV, and its mass is 0.93.", "Holes, at the zone-boundary point k = (0.5, 0.5, 0): the conductivity mass is 3.0, and α uses ⟨√m⟩² = 6.5. Summed over the polar modes, α is 11.51, and with a mean phonon of 39 meV the length √(ħ/2mω) is 3.9 Å. The polaron is bound by 667 meV, and its mass is 2700. With the band's anisotropy, the coupling is taken to add to the polaron's mass as α = 15.46 would in a round band. By direction and band, the masses run from about 1.5 to 64 or more, so one mass stands for them only roughly. The polaron's binding and mass are unsure, since so strongly coupled a carrier may well trap itself and hop, which a large polaron's model doesn't describe. None of these numbers for the holes counts as a value, since in r²SCAN another valley at a point near k = (0, 0, 0.73), or a flat stretch of the band, lies within 0.05 eV of their edge, and the model leaves that out."]}, "run_times": {"this_property": ["r²SCAN DFPT Γ-point phonons, permittivity and Born charges with their ground state (32 atoms, 3×3×3 k-mesh, further k-points of its own for the field's response): 1.8 min on 16 vCPUs (Intel Xeon).", "r²SCAN single point with band energies, 5 runs (32 atoms, 3×3×3 k-mesh): from 9 s (bands at 15 k-points) to 22 s (bands at 91 k-points) on 16 vCPUs, summing to 74 s.", "Together these used 49 vCPU-minutes."]}}